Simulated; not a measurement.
{"formula": "KNaVO3", "space_group": "C2/c", "property": "relaxed structure and formation energy", "method": {"name": "r²SCAN+U (U = 1 eV on V)", "program": "dft", "known_error": "On oxides and halides with a U in our tests, it missed measured formation enthalpies by 0.03 eV per atom and volumes by 1% on average. Its competing phases and elements may have used any of our builds. Put on one zero, their energies agreed within 0.13 meV per atom in nine of ten, but about one magnetic run in fifty ended in another state."}, "notes": ["A learned potential took the relaxation's first steps, and DFT finished it. No distortion of lower symmetry was looked for, except any that an order of spins or orbitals brings, so the crystal may be unstable against one.", "The hull is built from a list of measured and predicted phases of these elements, in the same method. Most of those were relaxed by a learned potential and then loosely by DFT, which in a few left the potential's cell as it was.", "The energies of the metals with a U, and of O₂, F₂ and Cl₂, each have a shift that is fitted to measured formation enthalpies.", "A label such as O1 counts that element's sites, in the structure's order.", "The formation energy is relative to bcc K, bcc Na, V's fitted energy and O₂'s fitted energy.", "Our list of phases has no other structure of this formula, so none was compared.", "In our tests on six oxides and oxyhalides of Ti or V with one d electron, the gap in r²SCAN with a U was 0.1 to 0.7 eV too narrow in three, but about 0.8 too wide in the three whose measured gaps are only 0.1 to 0.2 eV.", "r²SCAN+U can choose the wrong magnetic order, or give one to a crystal that really has none.", "A U can give moments to a compound with one d electron that really has none, as it does the metal SrVO₃, and VO₂, whose ions really pair."], "caution": "Some of these results are doubtful; see the notes after them.", "values": {"formation_energy_eV_per_atom": -2.311, "energy_above_hull_meV_per_atom": 20, "band_gap_eV": 1.65, "gap_is_direct": false, "least_direct_gap_eV": 1.68, "density_g_per_cm3": 3.23, "volume_Å3_per_atom": 13.8, "magnetic_order": "ferromagnetic", "kind_of_order_is_decided_in_this_method": false, "net_moment_μB_per_formula_unit": 1.0, "dimensions_of_bonding": 3, "is_polar": false, "nearest_neighbours_Å": {"V–O": 1.71, "Na–O": 2.29, "K–O": 2.75}, "neighbours": {"K": "8 O at 2.75 to 3.01 Å [distorted KO₈ cube]", "Na": "5 O (2 at 2.29, 1 at 2.31 and 2 at 2.32 Å)", "V": "5 O (1 at 1.71, 2 at 1.88 and 2 at 2.01 Å) [VO₅ trigonal bipyramid]", "O1": "1 V at 1.71 Å, 1 Na at 2.31 Å and 4 K (2 at 2.75 and 2 at 2.88 Å)", "O2": "2 V at 1.88 and 2.01 Å (100° apart), 2 Na at 2.29 and 2.32 Å and 2 K at 2.98 and 3.01 Å"}, "shortest_distances_of_other_pairs_Å": {"V–V": 2.97, "Na–Na": 3.14, "Na–V": 3.19, "K–Na": 3.25, "K–V": 3.43, "K–K": 3.62}, "lowest_mixture_of_other_formulas": [{"formula": "K2NaVO4", "space_group": "P2_1/m", "share_of_atoms": 0.667, "formation_energy_eV_per_atom": -2.324, "structure_is_by_analogy": true}, {"formula": "NaVO2", "space_group": "R-3m", "share_of_atoms": 0.333, "formation_energy_eV_per_atom": -2.346, "structure_is_from": "the Materials Project"}], "energy_above_that_mixture_meV_per_atom": 20}, "structure": {"cell": {"a": 5.727, "b": 10.829, "c": 5.412, "beta": 99.27}, "sites": [["K", "4e", 0, 0.239, 0.25], ["Na", "4e", 0, 0.9265, 0.25], ["V", "4e", 0, 0.556, 0.25], ["O", "4e", 0, 0.7136, 0.25], ["O", "8f", 0.2096, 0.4692, 0.4908]], "relaxed_in": "r²SCAN+U (U = 1 eV on V)", "before_relaxation": {"source": "a calculated one from the Alexandria database", "space_group": "C2/c", "cell": {"a": 5.822, "b": 11.081, "c": 5.495, "beta": 99.12}, "sites": [["K", "4e", 0, 0.2411, 0.25], ["Na", "4e", 0, 0.9262, 0.25], ["V", "4e", 0, 0.5557, 0.25], ["O", "4e", 0, 0.7137, 0.25], ["O", "8f", 0.2095, 0.4693, 0.491]]}}, "notes_on_the_results": {"notes": ["Through its 5 O, Na shares edges with 2 Na and 2 V, and corners with 5 V. Through its 5 O, V shares edges with 2 Na and 2 V, and corners with 5 Na. That count leaves out K.", "The magnetic order is undecided, since the lowest states are too close to rank with confidence.", "The gap depends on the order: in r²SCAN+U and on the same k-points, another state, with opposed spins and no net moment, has a gap that is 0.10 eV wider.", "Occupations of the d shells' natural orbitals, out of 1 for each spin, with U = 1 eV on V: V, majority 0.98, 0.34, 0.33, 0.27, 0.23 and minority 0.29, 0.27, 0.26, 0.19, 0.10.", "The electrons with a U may settle in several states, and this is the lowest that a search found in this cell.", "The band gap is indirect, from a point near k = (0.42, 0, 0.39) to a point near k = (0.65, 0, −0.21). Both edges of the gap belong to the majority spin. The least direct gap within one spin lies at a point near k = (0.59, 0.03, −0.29). Here k is in the reciprocal axes of the conventional cell."]}, "run_times": {"relaxation_and_ground_state": ["The learned potential PET-OMat, first guess at the structure, which DFT may not use (12 atoms): 8 s on 4 vCPUs (Intel Xeon).", "r²SCAN+U single point, 14 runs: from 7 s (12 atoms, 36 k-points, light settings) to 25 s (24 atoms, 18 k-points, spin-polarised, light settings) on 4 vCPUs (Intel Xeon), summing to 3.8 min.", "r²SCAN+U single point, 8 runs (spin-polarised): from 9 s (12 atoms, 240 k-points) to 51 s (24 atoms, 128 k-points) on 16 vCPUs, summing to 2.5 min.", "r²SCAN+U search for the lowest filling of the orbitals, 2 runs (12 atoms, 3×3×3 k-mesh, spin-polarised, light settings): 12 to 14 s each on 4 vCPUs (Intel Xeon).", "r²SCAN+U relaxation (12 atoms, 64 k-points, spin-polarised, 6 steps): 17 s on 16 vCPUs (Intel Xeon).", "r²SCAN+U single point with band energies, 3 runs (12 atoms, 256 k-points, spin-polarised): from 19 s (bands at 74 k-points) to 28 s (bands at 106 k-points) on 16 vCPUs (Intel Xeon), summing to 69 s.", "Together these used 80 vCPU-minutes."]}}